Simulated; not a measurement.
{"formula": "CrNi9In2", "space_group": "P4/mmm", "property": "plasma frequency and Fermi velocity", "method": {"name": "r²SCAN", "program": "The DFT code and BoltzTraP2 26.3.1", "known_error": "In our tests on 28 metals, its plasma frequencies missed the measured ones by 13% in the median and were mostly too high, most of all in the magnets Fe and FeSn, at 1.7 and 2.6 times the measured."}, "notes": ["BoltzTraP2 interpolated the bands from 889 irreducible k-points. The sums over the Fermi surface are at 300 K, without spin–orbit coupling. The plasma frequency is Drude's, unscreened. All electrons are taken to have one mean free path λ, which isn't calculated. Correlations that make electrons heavier are left out.", "These are the figures of the magnetic order that is given, and can change much with that order.", "The remaining notes are on the crystal's structure and ground state.", "r²SCAN puts the magnetic metals Cr, Fe and Co too low in energy beside many of their compounds, so one that has been made can seem unstable, most of all where that element is among its competing phases.", "r²SCAN can give a metal moments that are too large, or that the real one lacks, and can choose the wrong order."], "values": {"plasma_frequency_eV": 2.71, "rms_fermi_velocity_1e5_m_per_s": 1.96, "resistivity_times_mean_free_path_1e-16_ohm_m2": 18.1, "lowest_plasma_frequency_eV": 2.23, "highest_plasma_frequency_eV": 2.92, "resistivity_times_mean_free_path_along_best_axis_1e-16_ohm_m2": 15.5, "resistivity_times_mean_free_path_along_worst_axis_1e-16_ohm_m2": 27.5, "spin_polarisation_of_current_percent": -28}, "structure": {"cell": {"a": 3.643, "c": 10.877}, "sites": [["Cr", "1a", 0, 0, 0], ["Ni", "1c", 0.5, 0.5, 0], ["Ni", "2e", 0, 0.5, 0.5], ["Ni", "2h", 0.5, 0.5, 0.3278], ["Ni", "4i", 0, 0.5, 0.1531], ["In", "2g", 0, 0, 0.3281]], "relaxed_in": "r²SCAN", "starting_structure": "a guess, made by putting other elements into a structure that a learned potential had relaxed, and scaling its cell"}, "ground_state": {"method": "r²SCAN", "program": "dft", "energy_above_hull_meV_per_atom": 54, "magnetic_order": "ferrimagnetic"}, "notes_on_the_results": {"notes": ["The plasma frequency is 2.92 eV in the ab plane and 2.23 along c, with a root mean square of 2.71.", "The resistivity times λ is 15.5 × 10⁻¹⁶ Ω m² in the ab plane and 27.5 along c, with a harmonic mean of 18.1.", "The mean plasma frequency is 1.62 eV for the majority spin and 2.17 eV for the minority spin, which add in squares. In these sums the two spins have 0.79 and 0.09 states per eV and atom, with root-mean-square velocities of 1.24 and 4.99 × 10⁵ m/s. With one relaxation time, the current's spin polarisation is 28%, in favour of the minority spin."]}, "run_times": {"this_property": ["r²SCAN single point with band energies, 9 runs (12 atoms, 784 k-points, spin-polarised): from 18 s (bands at 60 k-points) to 99 s (bands at 296 k-points) on 16 vCPUs, summing to 6.0 min.", "BoltzTraP2, band interpolation and Boltzmann transport, 4 runs (12 atoms, 24 bands): from 7 s (60 irreducible k-points) to 12 s (889 irreducible k-points) on 4 vCPUs (Intel Xeon), summing to 34 s.", "Together these used 99 vCPU-minutes."]}}